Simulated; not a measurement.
{"formula": "BaRh", "space_group": "Cmcm", "property": "Bader charges", "method": {"name": "r²SCAN, with Bader's analysis of the density", "program": "our DFT code", "known_error": "In our tests on over 100 crystals, our DFT code's and VASP's mean charges of an element differed by 0.01 e in the median, and by about 0.3 e at most, in perchlorates, where our DFT code's match a calculation with all the electrons."}, "notes": ["A Bader charge is not an oxidation state: in a salt it's usually smaller, and in an alloy it also counts how the atoms share the space.", "Our own script averages the atoms' charges, and gives any maximum of the density on a bond between two like atoms of a non-metal or metalloid to those atoms.", "Electrons between the atoms, as in an electride, count as an atom's unless the density has a maximum there."], "values": {"mean_charges_e": {"Ba": 1.12, "Rh": -1.12}, "mean_basin_volumes_Å3": {"Ba": 30.1, "Rh": 30.8}}, "structure": {"cell": {"a": 4.876, "b": 10.713, "c": 4.66}, "sites": [["Ba", "4c", 0, 0.1461, 0.25], ["Rh", "4c", 0, 0.4655, 0.25]], "relaxed_in": "r²SCAN", "starting_structure": "a calculated one, made by putting other elements into a structure from the Materials Project or the Crystallography Open Database and relaxing it with the learned potential PET-OMat"}, "ground_state": {"method": "r²SCAN", "program": "our DFT code", "energy_above_hull_meV_per_atom": 6, "magnetic_order": "none"}, "notes_on_the_results": {"notes": ["The remaining notes are on the crystal's structure and ground state.", "The crystal lies 6 meV per atom above another structure of this formula, one from Alexandria in space group R-3m."]}, "run_times": {"this_property": ["Our DFT code, r²SCAN single point with Bader charges (4 atoms, 1,760 k-points): 46 s on 4 vCPUs (Intel Xeon)."]}}